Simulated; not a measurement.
{"material": "Y₃Si₅ on AlGaAs₂(001)", "family": "semiconductors under one contact", "design": {"semiconductor": "AlGaAs2", "face": "(001)", "contact": "Y3Si5"}, "name": "Y₃Si₅ on AlGaAs₂(001)", "semiconductor": "AlGaAs2", "semiconductor_face": "(001)", "contact": "Y3Si5", "contact_structure": "AlB₂ type with ordered vacancies", "contact_space_group": "P-62m", "spin": "none, so any magnetic order is left out", "terminating_element": null, "segregated_element": null, "method": "Periodic cells of alternating semiconductor and contact, each with two interfaces and its own orientation of the contact, which takes the strain. The learned potential PET-MAD chose each cell's endings and arrangement. Our DFT code then relaxed all but the semiconductor's middle in r²SCAN (PAW, 480 eV). A barrier joins r²SCAN's Fermi level to the bulk's HSE06 band edges through the electrostatic potential in that middle, with spin–orbit coupling in the valence edge. It and the interface energy are means of the cell's two interfaces. The interface energy is against the bulk semiconductor and the strained contact, whose strain energy is the learned potential's, at the chemical potentials given, which are in the middle of any range that is left free, and against the pure element for any added atoms. That with no reservoir has each cell at the potentials that favour it least, of those that the two crystals allow with the difference between the two mixed elements held as given. A relaxation has settled once its forces are under 0.12 eV/Å and the next step promises under 0.03 eV, or once they are under 0.35 eV/Å and two steps have gained under 0.03 eV.", "check_against_measurements": {"summary": "The calculated electron barriers were compared with 84 published values, for cleanly laid metals and a few silicides on 16 semiconductors, and their difference between two semiconductors under one contact was 0.42 eV off (root mean square), or 0.38 eV without two partly finished cases. Diamond, SiC, GaN and ZnO were then set aside, as their barriers had been 0.6 to 1.2 eV off in separate checks of changing the contact, and on the other eleven it was 0.30 eV off, against 0.58 eV for predicting none, with barriers that were 0.16 eV too low on average, and nearly 0.4 eV on ZnS, ZnTe and CdTe. The difference between two contacts on one III–V crystal was worse than predicting none, and so was that between two nitrides or other such compounds on Si or Ge. On Ge, counting a later comparison, six of the seven contacts that were calculated under 0.35 eV measure 0.49 to 0.60. The ordered alloys, InAs, GaSb, AlSb, AlP, BP, BAs, BeTe, CdSe, the polar faces of CdS, compound contacts on any of these but Si and Ge, hole barriers, interface energies and the effect of changing the face are unchecked.", "properties": {"electron barrier": {"bar": "missed, with an error in a change of 0.42 eV, against a bar of 0.40 and 1.50 for predicting no change, once two partly finished cases are counted", "least_change_taken_as_resolved": "0.45 eV"}}, "failed": {"a barrier's change between two contacts on one III–V crystal": "an error in a change of 0.22 eV, against a bar of 0.40 and 0.17 for predicting no change", "a barrier's change between two nitrides or other such compounds on Si or Ge": "an error in a change of 0.36 eV, against a bar of 0.40 and 0.26 for predicting no change"}}, "notes": ["arsenic's chemical potential is against its layers as r²SCAN relaxed them, which lie much further apart than in grey arsenic", "every interface is clean and at 0 K; the search lets the outer 3 to 4 Å of each crystal mix, which for a reactive metal can take up most or all of the contact, as that may be only 11 Å thick", "the search is short and can miss the lowest arrangement, and the barriers have no image lowering or band bending", "the k-mesh is shifted to leave out the zone's centre, so states at a band's very edge aren't sampled; a negative barrier means that the Fermi level lies in the band, and its size is rough", "VASP supplied the band edges' small steps from the k-mesh to the true extrema, and the spin–orbit shift", "the two mixed elements' chemical potentials differ as the energies of formation of AlAs and GaAs do, or as nearly as the contact allows", "AlGaAs₂ is an ordered crystal, which stands for the alloy with equal parts", "a parent compound's calculated gap is 0.2 to 0.4 eV too narrow, so this crystal's is probably narrower than the real alloy's"], "caution": "Some of these results are doubtful; see the notes after them.", "electron_barrier_eV": 0.6, "hole_barrier_eV": 1.14, "hse06_band_gap_eV": 1.74, "interface_energy_J_per_m2": -0.28, "interface_energy_with_no_reservoir_J_per_m2": 0.47, "values_are": "means over the cells", "cells_without_a_result": 0, "barrier_standard_error_eV": 0.46, "barrier_standard_error_is": "from the difference between a cell's two interfaces", "chemical_potentials_against_the_elements_eV": {"Al": -0.79, "Ga": -0.45, "As": -0.45, "Y": -0.96, "Si": -0.58}, "cells": [{"contact_face": "(11-20)", "contact_strains_percent": [4.7, -3.6], "area_angstrom2": 96.7, "formula": "Al24As54Ga24Si39Y30", "electron_barrier_eV": 0.96, "hole_barrier_eV": 0.78, "interface_energy_J_per_m2": -0.32, "rough_electron_barriers_at_the_semiconductors_upper_and_lower_faces_from_the_field_in_its_middle_eV": [0.03, 1.89], "k_mesh": [4, 2, 1], "largest_force_eV_per_angstrom": 0.071, "relaxation_settled": true, "thickest_mixed_layer_angstrom": 0.0, "contact_atoms": 69, "contact_atoms_over_3.6_angstrom_from_the_semiconductors": 53, "structure_from_the_learned_potential": {"lattice_angstrom": [[0.0, 8.029, 0.0], [-12.044, 0.0, 0.0], [4.02, -2.042, 39.462]], "species": ["Si", "Si", "Si", "Si", "Si", "Si", "Si", "Si", "Si", "Si", "Y", "Y", "Y", "Y", "Y", "Y", "As", "As", "As", "As", "As", "As", "Al", "Al", "Al", "Al", "Al", "Al", "As", "As", "As", "As", "As", "As", "Ga", "Ga", "Ga", "Ga", "Ga", "Ga", "As", "As", "As", "As", "As", "As", "Al", "Al", "Al", "Al", "Al", "Al", "As", "As", "As", "As", "As", "As", "Ga", "Ga", "Ga", "Ga", "Ga", "Ga", "As", "As", "As", "As", "As", "As", "Al", "Al", "Al", "Al", "Al", "Al", "As", "As", "As", "As", "As", "As", "Ga", "Ga", "Ga", "Ga", "Ga", "Ga", "As", "As", "As", "As", "As", "As", "Al", "Al", "Al", "Al", "Al", "Al", "As", "As", "As", "As", "As", "As", "Ga", "Ga", "Ga", "Ga", "Ga", "Ga", "As", "As", "As", "As", "As", "As", "Y", "Y", "Y", "Y", "Y", "Y", "Si", "Si", "Si", "Si", "Si", "Si", "Si", "Si", "Si", "Y", "Y", "Y", "Y", "Y", "Y", "Si", "Si", "Si", "Si", "Si", "Si", "Si", "Si", "Si", "Si", "Y", "Y", "Y", "Y", "Y", "Y", "Si", "Si", "Si", "Si", "Si", "Si", "Si", "Si", "Si", "Si", "Y", "Y", "Y", "Y", "Y", "Y"], "cartesian_positions_angstrom": [[0.004, 2.029, -15.814], [-0.007, 6.044, -15.81], [-7.951, 6.041, -15.479], [-4.106, 6.04, -15.482], [-7.942, 2.03, -15.481], [-4.127, 2.031, -15.481], [-1.979, 2.029, -14.404], [-10.077, 2.03, -14.387], [-1.975, 6.039, -14.397], [-10.081, 6.043, -14.384], [-0.009, 0.028, -13.318], [-0.008, 4.037, -13.312], [-4.062, 0.02, -13.215], [-7.979, 0.024, -13.208], [-7.98, 4.04, -13.178], [-4.061, 4.039, -13.184], [-6.021, 6.045, -12.352], [-6.021, 2.029, -12.358], [-10.017, 8.03, -11.296], [-2.042, 8.03, -11.291], [-10.027, 4.014, -11.28], [-2.027, 4.016, -11.276], [-6.022, 6.68, -9.92], [-6.021, 1.376, -9.93], [-10.038, 6.028, -9.911], [-10.039, 2.002, -9.91], [-2.01, 6.03, -9.908], [-2.013, 2.004, -9.908], [-8.0, 6.048, -8.535], [-4.051, 1.989, -8.532], [-4.049, 6.051, -8.532], [-7.997, 1.988, -8.538], [-12.045, 6.026, -8.478], [-12.048, 2.009, -8.48], [-4.058, 4.02, -7.142], [-7.983, 4.017, -7.144], [-4.001, 8.034, -7.085], [-8.04, 8.033, -7.089], [-12.043, 4.016, -7.08], [-12.042, 8.032, -7.084], [-10.038, -0.001, -5.643], [-10.008, 4.016, -5.675], [-6.021, 0.0, -5.653], [-6.02, 4.015, -5.654], [-2.0, 0.0, -5.642], [-2.034, 4.015, -5.673], [-10.037, 6.022, -4.256], [-10.037, 2.007, -4.256], [-6.022, 6.022, -4.256], [-6.022, 2.007, -4.256], [-2.007, 6.022, -4.256], [-2.007, 2.007, -4.256], [-8.029, 6.022, -2.844], [-8.029, 2.007, -2.844], [-4.015, 6.022, -2.844], [-4.015, 2.007, -2.844], [-12.044, 6.022, -2.844], [-12.044, 2.007, -2.844], [-8.029, 0.0, -1.422], [-8.029, 4.015, -1.422], [-4.015, 0.0, -1.422], [-4.015, 4.015, -1.422], [0.0, 0.0, -1.422], [0.0, 4.015, -1.422], [-10.037, 0.0, 0.0], [-10.037, 4.015, 0.0], [-6.022, 0.0, 0.0], [-6.022, 4.015, 0.0], [-2.007, 0.0, 0.0], [-2.007, 4.015, 0.0], [-10.037, 6.022, 1.411], [-10.037, 2.007, 1.411], [-6.022, 6.022, 1.411], [-6.022, 2.007, 1.411], [-2.007, 6.022, 1.411], [-2.007, 2.007, 1.411], [-8.029, 6.022, 2.822], [-8.029, 2.007, 2.822], [-4.015, 6.022, 2.822], [-4.015, 2.007, 2.822], [-12.044, 6.022, 2.822], [-12.044, 2.007, 2.822], [-8.029, 0.0, 4.245], [-8.029, 4.015, 4.245], [-4.015, 0.0, 4.245], [-4.015, 4.015, 4.245], [0.0, 0.0, 4.245], [0.0, 4.015, 4.245], [-10.039, -0.004, 5.692], [-10.03, 4.01, 5.692], [-6.022, -0.004, 5.71], [-6.02, 4.01, 5.68], [-2.003, -0.004, 5.69], [-2.013, 4.011, 5.692], [-2.006, 2.001, 7.078], [-2.005, 6.02, 7.078], [-10.042, 2.002, 7.08], [-10.042, 6.019, 7.08], [-6.02, 5.998, 7.084], [-6.02, 2.023, 7.084], [-0.004, 2.045, 8.521], [-0.003, 5.97, 8.523], [-8.031, 2.005, 8.525], [-4.012, 2.001, 8.53], [-4.012, 6.011, 8.529], [-8.031, 6.007, 8.525], [0.002, 8.023, 9.824], [-4.147, 8.02, 9.922], [-7.9, 8.021, 9.912], [-8.208, 4.006, 9.925], [-3.827, 4.006, 9.922], [-0.006, 4.007, 10.01], [-10.041, -0.006, 11.386], [-2.002, -0.005, 11.386], [-6.023, 4.009, 11.38], [-10.052, 4.005, 11.637], [-6.019, 8.02, 11.636], [-1.993, 4.005, 11.642], [-8.055, 6.027, 12.658], [-8.054, 1.978, 12.66], [-4.009, 1.999, 12.676], [-4.008, 6.004, 12.679], [0.003, 1.976, 12.759], [0.004, 6.024, 12.762], [-1.976, 8.009, 13.892], [-10.095, 8.013, 13.915], [-6.07, 4.0, 13.824], [-8.28, 4.002, 14.735], [-7.821, 8.017, 14.772], [-3.92, 4.0, 14.822], [0.014, 4.0, 14.861], [-4.226, 8.017, 14.78], [-0.031, 8.015, 15.323], [-2.038, 2.034, 16.002], [-2.038, 5.964, 16.002], [-10.054, 2.03, 16.035], [-10.055, 5.971, 16.036], [-6.01, 2.023, 16.033], [-6.012, 5.977, 16.033], [-8.018, 4.0, 17.101], [-8.081, 8.014, 17.127], [-0.162, 4.0, 17.21], [-1.722, 8.015, 18.089], [-3.856, 3.998, 17.226], [-3.955, 8.012, 17.137], [-5.979, 4.0, 18.295], [-6.016, 8.016, 18.312], [-10.076, 4.002, 18.289], [-10.238, 8.017, 18.188], [-8.053, 1.993, 19.342], [-8.053, 6.009, 19.343], [-4.037, 1.976, 19.391], [-4.038, 6.025, 19.392], [-12.016, 1.994, 19.406], [-12.014, 6.008, 19.408], [-2.022, 4.0, 20.289], [-2.028, 8.016, 20.47], [-6.254, 4.0, 20.647], [-6.347, 8.016, 20.68], [-9.83, 3.998, 20.637], [-9.836, 8.013, 20.579], [-0.004, 4.001, 21.611], [0.05, 8.018, 21.618], [-4.029, 4.001, 21.608], [-4.103, 8.018, 21.615], [-2.017, 2.002, 22.714], [-2.016, 6.001, 22.709], [-10.074, 1.989, 22.798], [-10.076, 6.011, 22.798], [-5.975, 2.0, 22.817], [-5.975, 6.001, 22.816]]}, "structure_relaxed_in_r2scan": {"lattice_angstrom": [[0.0, 8.029, 0.0], [-12.044, 0.0, 0.0], [4.02, -2.034, 39.488]], "species": ["Si", "Si", "Si", "Si", "Si", "Si", "Si", "Si", "Si", "Si", "Y", "Y", "Y", "Y", "Y", "Y", "As", "As", "As", "As", "As", "As", "Al", "Al", "Al", "Al", "Al", "Al", "As", "As", "As", "As", "As", "As", "Ga", "Ga", "Ga", "Ga", "Ga", "Ga", "As", "As", "As", "As", "As", "As", "Al", "Al", "Al", "Al", "Al", "Al", "As", "As", "As", "As", "As", "As", "Ga", "Ga", "Ga", "Ga", "Ga", "Ga", "As", "As", "As", "As", "As", "As", "Al", "Al", "Al", "Al", "Al", "Al", "As", "As", "As", "As", "As", "As", "Ga", "Ga", "Ga", "Ga", "Ga", "Ga", "As", "As", "As", "As", "As", "As", "Al", "Al", "Al", "Al", "Al", "Al", "As", "As", "As", "As", "As", "As", "Ga", "Ga", "Ga", "Ga", "Ga", "Ga", "As", "As", "As", "As", "As", "As", "Y", "Y", "Y", "Y", "Y", "Y", "Si", "Si", "Si", "Si", "Si", "Si", "Si", "Si", "Si", "Y", "Y", "Y", "Y", "Y", "Y", "Si", "Si", "Si", "Si", "Si", "Si", "Si", "Si", "Si", "Si", "Y", "Y", "Y", "Y", "Y", "Y", "Si", "Si", "Si", "Si", "Si", "Si", "Si", "Si", "Si", "Si", "Y", "Y", "Y", "Y", "Y", "Y"], "cartesian_positions_angstrom": [[0.002, 2.022, -15.797], [-0.003, 6.034, -15.839], [-7.994, 6.031, -15.524], [-4.068, 6.031, -15.518], [-7.964, 2.025, -15.501], [-4.073, 2.025, -15.529], [-1.959, 2.023, -14.388], [-10.088, 2.022, -14.379], [-1.947, 6.035, -14.403], [-10.103, 6.034, -14.391], [-0.004, 0.011, -13.288], [-0.004, 4.03, -13.279], [-4.058, 0.014, -13.188], [-8.0, 0.01, -13.179], [-8.011, 4.03, -13.15], [-4.046, 4.027, -13.159], [-6.024, 6.029, -12.385], [-6.025, 2.025, -12.385], [-10.02, 8.033, -11.271], [-2.036, 8.034, -11.276], [-10.036, 4.018, -11.255], [-2.021, 4.018, -11.261], [-6.024, 6.703, -9.93], [-6.022, 1.34, -9.929], [-10.039, 6.031, -9.888], [-10.039, 2.005, -9.888], [-2.01, 6.031, -9.892], [-2.011, 2.005, -9.89], [-7.987, 6.037, -8.534], [-4.059, 2.0, -8.531], [-4.06, 6.038, -8.534], [-7.988, 2.0, -8.533], [-12.047, 6.028, -8.462], [-12.047, 2.007, -8.461], [-4.061, 4.019, -7.136], [-7.984, 4.018, -7.137], [-4.005, 8.032, -7.096], [-8.04, 8.032, -7.097], [-12.045, 4.017, -7.068], [-12.045, 8.032, -7.069], [-10.036, 0.001, -5.644], [-10.009, 4.015, -5.672], [-6.023, 0.001, -5.658], [-6.023, 4.015, -5.652], [-2.009, 0.0, -5.644], [-2.037, 4.016, -5.671], [-10.037, 6.022, -4.256], [-10.037, 2.007, -4.256], [-6.022, 6.022, -4.256], [-6.022, 2.007, -4.256], [-2.007, 6.022, -4.256], [-2.007, 2.007, -4.256], [-8.029, 6.022, -2.844], [-8.029, 2.007, -2.844], [-4.015, 6.022, -2.844], [-4.015, 2.007, -2.844], [-12.044, 6.022, -2.844], [-12.044, 2.007, -2.844], [-8.029, 0.0, -1.422], [-8.029, 4.015, -1.422], [-4.015, 0.0, -1.422], [-4.015, 4.015, -1.422], [0.0, 0.0, -1.422], [0.0, 4.015, -1.422], [-10.037, 0.0, 0.0], [-10.037, 4.015, 0.0], [-6.022, 0.0, 0.0], [-6.022, 4.015, 0.0], [-2.007, 0.0, 0.0], [-2.007, 4.015, 0.0], [-10.037, 6.022, 1.411], [-10.037, 2.007, 1.411], [-6.022, 6.022, 1.411], [-6.022, 2.007, 1.411], [-2.007, 6.022, 1.411], [-2.007, 2.007, 1.411], [-8.029, 6.022, 2.822], [-8.029, 2.007, 2.822], [-4.015, 6.022, 2.822], [-4.015, 2.007, 2.822], [-12.044, 6.022, 2.822], [-12.044, 2.007, 2.822], [-8.029, 0.0, 4.245], [-8.029, 4.015, 4.245], [-4.015, 0.0, 4.245], [-4.015, 4.015, 4.245], [0.0, 0.0, 4.245], [0.0, 4.015, 4.245], [-10.041, -0.004, 5.689], [-10.035, 4.011, 5.692], [-6.022, -0.004, 5.702], [-6.022, 4.011, 5.671], [-2.004, -0.004, 5.687], [-2.012, 4.011, 5.692], [-2.008, 1.998, 7.096], [-2.007, 6.023, 7.096], [-10.042, 2.0, 7.097], [-10.042, 6.022, 7.098], [-6.024, 5.996, 7.091], [-6.024, 2.025, 7.09], [-0.005, 2.035, 8.539], [-0.005, 5.981, 8.54], [-8.028, 2.011, 8.528], [-4.02, 2.006, 8.531], [-4.02, 6.01, 8.531], [-8.028, 6.006, 8.529], [0.013, 8.022, 9.888], [-4.167, 8.022, 9.937], [-7.908, 8.023, 9.926], [-8.21, 4.007, 9.957], [-3.832, 4.007, 9.951], [0.001, 4.007, 10.034], [-10.021, -0.01, 11.376], [-2.04, -0.011, 11.395], [-6.02, 4.005, 11.37], [-10.054, 4.004, 11.621], [-6.035, 8.019, 11.605], [-1.984, 4.004, 11.617], [-8.049, 6.018, 12.701], [-8.049, 1.988, 12.702], [-4.011, 2.006, 12.679], [-4.012, 6.001, 12.68], [0.007, 1.946, 12.766], [0.007, 6.059, 12.767], [-1.969, 8.018, 13.891], [-10.094, 8.017, 13.901], [-6.033, 4.003, 13.815], [-8.244, 4.002, 14.768], [-7.831, 8.017, 14.785], [-3.851, 4.002, 14.778], [0.003, 4.002, 14.817], [-4.272, 8.017, 14.742], [-0.002, 8.016, 15.258], [-2.025, 2.014, 15.98], [-2.026, 5.989, 15.979], [-10.043, 2.024, 16.013], [-10.043, 5.978, 16.013], [-6.018, 2.039, 16.014], [-6.017, 5.964, 16.014], [-8.04, 4.001, 17.121], [-8.079, 8.016, 17.132], [-0.152, 4.001, 17.164], [-1.825, 8.016, 18.136], [-3.872, 4.0, 17.186], [-3.982, 8.015, 17.082], [-5.973, 4.002, 18.264], [-6.012, 8.017, 18.258], [-10.082, 4.002, 18.28], [-10.236, 8.016, 18.17], [-8.036, 1.986, 19.314], [-8.035, 6.016, 19.314], [-4.031, 1.959, 19.364], [-4.031, 6.043, 19.362], [-12.029, 1.996, 19.375], [-12.029, 6.006, 19.374], [-2.018, 4.001, 20.313], [-2.015, 8.017, 20.48], [-6.224, 4.0, 20.63], [-6.202, 8.016, 20.618], [-9.835, 4.001, 20.626], [-9.868, 8.016, 20.559], [0.008, 4.0, 21.618], [0.043, 8.017, 21.616], [-4.024, 4.001, 21.61], [-4.062, 8.017, 21.648], [-2.01, 2.012, 22.751], [-2.01, 5.99, 22.747], [-10.099, 1.985, 22.794], [-10.1, 6.017, 22.793], [-5.958, 1.993, 22.806], [-5.958, 6.009, 22.806]]}}, {"contact_face": "(11-20)", "contact_strains_percent": [4.7, -3.6], "area_angstrom2": 96.7, "formula": "Al24As54Ga24Si39Y30", "electron_barrier_eV": 0.24, "hole_barrier_eV": 1.5, "interface_energy_J_per_m2": -0.23, "rough_electron_barriers_at_the_semiconductors_upper_and_lower_faces_from_the_field_in_its_middle_eV": [0.29, 0.18], "k_mesh": [4, 2, 1], "largest_force_eV_per_angstrom": 0.061, "relaxation_settled": true, "thickest_mixed_layer_angstrom": 0.0, "contact_atoms": 69, "contact_atoms_over_3.6_angstrom_from_the_semiconductors": 50, "structure_from_the_learned_potential": {"lattice_angstrom": [[8.029, 0.0, 0.0], [0.0, 12.044, 0.0], [-0.008, 3.996, 38.938]], "species": ["Si", "Si", "Si", "Si", "Si", "Si", "Si", "Si", "Si", "Y", "Y", "Y", "Y", "Y", "Y", "As", "As", "As", "As", "As", "As", "Al", "Al", "Al", "Al", "Al", "Al", "As", "As", "As", "As", "As", "As", "Ga", "Ga", "Ga", "Ga", "Ga", "Ga", "As", "As", "As", "As", "As", "As", "Al", "Al", "Al", "Al", "Al", "Al", "As", "As", "As", "As", "As", "As", "Ga", "Ga", "Ga", "Ga", "Ga", "Ga", "As", "As", "As", "As", "As", "As", "Al", "Al", "Al", "Al", "Al", "Al", "As", "As", "As", "As", "As", "As", "Ga", "Ga", "Ga", "Ga", "Ga", "Ga", "As", "As", "As", "As", "As", "As", "Al", "Al", "Al", "Al", "Al", "Al", "As", "As", "As", "As", "As", "As", "Ga", "Ga", "Ga", "Ga", "Ga", "Ga", "As", "As", "As", "As", "As", "As", "Y", "Y", "Y", "Y", "Y", "Y", "Si", "Si", "Si", "Si", "Si", "Si", "Si", "Si", "Si", "Si", "Y", "Y", "Y", "Y", "Y", "Y", "Si", "Si", "Si", "Si", "Si", "Si", "Si", "Si", "Si", "Si", "Y", "Y", "Y", "Y", "Y", "Y", "Si", "Si", "Si", "Si", "Si", "Si", "Si", "Si", "Si", "Si", "Y", "Y", "Y", "Y", "Y", "Y"], "cartesian_positions_angstrom": [[6.024, 6.08, -16.534], [2.013, 6.03, -14.938], [2.011, 1.975, -14.846], [6.026, 1.924, -14.791], [6.026, 10.008, -14.801], [2.011, 10.272, -14.768], [6.022, 7.545, -14.241], [6.024, 4.238, -13.976], [2.006, 8.072, -13.85], [0.024, 6.062, -12.73], [3.997, 6.064, -12.728], [4.013, 2.055, -12.695], [0.007, 2.057, -12.696], [8.008, 9.975, -12.67], [4.043, 9.975, -12.671], [6.025, 0.017, -11.587], [2.01, 12.048, -11.599], [2.011, 4.007, -11.553], [6.03, 8.064, -11.426], [6.025, 4.0, -11.398], [2.017, 8.042, -11.32], [2.011, 1.993, -9.972], [6.026, 10.131, -9.923], [6.025, 1.905, -9.925], [2.011, 10.193, -9.916], [6.027, 6.066, -9.913], [2.011, 5.898, -9.907], [4.008, 2.004, -8.55], [0.012, 2.004, -8.55], [0.004, 10.061, -8.533], [4.016, 10.062, -8.533], [4.018, 6.016, -8.531], [0.004, 6.016, -8.53], [4.01, 8.04, -7.098], [0.008, 8.04, -7.097], [4.021, 4.004, -7.089], [8.027, 4.003, -7.089], [0.005, 0.016, -7.078], [4.013, 0.016, -7.078], [6.025, 0.003, -5.679], [6.024, 4.01, -5.682], [6.025, 8.031, -5.696], [2.01, 0.002, -5.675], [2.01, 4.012, -5.688], [2.01, 8.032, -5.687], [6.022, 10.037, -4.256], [6.022, 2.007, -4.256], [6.022, 6.022, -4.256], [2.007, 10.037, -4.256], [2.007, 2.007, -4.256], [2.007, 6.022, -4.256], [0.0, 10.037, -2.844], [0.0, 2.007, -2.844], [0.0, 6.022, -2.844], [4.015, 10.037, -2.844], [4.015, 2.007, -2.844], [4.015, 6.022, -2.844], [0.0, 0.0, -1.422], [8.029, 4.015, -1.422], [8.029, 8.029, -1.422], [4.015, 12.044, -1.422], [4.015, 4.015, -1.422], [4.015, 8.029, -1.422], [6.022, 0.0, 0.0], [6.022, 4.015, 0.0], [6.022, 8.029, 0.0], [2.007, 0.0, 0.0], [2.007, 4.015, 0.0], [2.007, 8.029, 0.0], [6.022, 10.037, 1.411], [6.022, 2.007, 1.411], [6.022, 6.022, 1.411], [2.007, 10.037, 1.411], [2.007, 2.007, 1.411], [2.007, 6.022, 1.411], [0.0, 10.037, 2.822], [0.0, 2.007, 2.822], [0.0, 6.022, 2.822], [4.015, 10.037, 2.822], [4.015, 2.007, 2.822], [4.015, 6.022, 2.822], [0.0, 0.0, 4.245], [8.029, 4.015, 4.245], [8.029, 8.029, 4.245], [4.015, 12.044, 4.245], [4.015, 4.015, 4.245], [4.015, 8.029, 4.245], [6.023, -0.012, 5.684], [6.023, 4.0, 5.694], [6.023, 8.044, 5.693], [2.008, -0.023, 5.694], [2.008, 4.02, 5.694], [2.008, 8.033, 5.684], [6.02, 6.023, 7.056], [2.005, 1.998, 7.057], [2.004, 6.039, 7.08], [6.02, 1.982, 7.081], [2.005, 10.015, 7.103], [6.019, 10.05, 7.102], [8.039, 1.971, 8.508], [4.024, 6.042, 8.506], [8.015, 6.043, 8.508], [4.0, 1.97, 8.509], [4.012, 10.029, 8.556], [8.026, 10.026, 8.556], [8.03, 4.007, 9.842], [4.01, 4.008, 9.842], [0.125, -0.004, 9.954], [4.14, 8.017, 9.955], [7.897, 8.017, 9.958], [3.881, -0.005, 9.957], [6.02, 4.002, 11.434], [2.005, 8.007, 11.424], [2.005, 4.017, 11.436], [6.019, 0.008, 11.424], [6.017, 8.009, 11.676], [2.001, -0.002, 11.675], [8.023, 10.021, 12.754], [4.006, 10.022, 12.756], [3.985, 5.995, 12.809], [4.028, 2.008, 12.805], [8.046, 5.994, 12.81], [8.002, 2.008, 12.806], [2.002, 3.961, 13.952], [6.017, 4.031, 13.941], [6.016, 11.984, 13.93], [2.001, 8.044, 13.935], [6.016, 9.751, 14.882], [2.0, 10.278, 14.885], [6.014, 6.182, 14.967], [2.001, 1.8, 14.964], [6.016, 1.986, 15.112], [2.0, 6.002, 15.131], [4.01, 3.998, 16.112], [8.022, 3.999, 16.113], [3.995, 7.993, 16.161], [8.035, 7.993, 16.162], [4.026, -0.002, 16.155], [8.005, -0.004, 16.155], [6.016, 10.043, 17.241], [2.001, 9.989, 17.243], [6.016, 2.387, 17.514], [2.0, 2.206, 17.331], [6.016, 5.787, 17.345], [2.002, 5.568, 17.55], [6.016, 12.141, 18.364], [2.002, 12.085, 18.355], [6.017, 7.96, 18.366], [2.003, 7.885, 18.372], [4.019, 10.03, 19.516], [8.013, 10.03, 19.518], [3.982, 1.958, 19.544], [8.049, 1.957, 19.544], [4.038, 6.064, 19.56], [7.995, 6.065, 19.559], [6.017, 3.986, 20.375], [2.0, 4.041, 20.326], [6.016, 8.141, 20.726], [2.003, 8.163, 20.721], [6.017, 11.942, 20.718], [2.003, 11.909, 20.697], [6.017, 5.989, 21.785], [2.002, 5.974, 21.762], [6.016, 2.046, 21.779], [2.001, 2.08, 21.758], [4.008, 4.02, 22.835], [8.026, 4.02, 22.836], [3.971, 7.979, 22.906], [8.061, 7.98, 22.905], [3.93, 0.079, 22.879], [8.102, 0.077, 22.878]]}, "structure_relaxed_in_r2scan": {"lattice_angstrom": [[8.029, 0.0, 0.0], [0.0, 12.044, 0.0], [-0.005, 4.043, 38.894]], "species": ["Si", "Si", "Si", "Si", "Si", "Si", "Si", "Si", "Si", "Y", "Y", "Y", "Y", "Y", "Y", "As", "As", "As", "As", "As", "As", "Al", "Al", "Al", "Al", "Al", "Al", "As", "As", "As", "As", "As", "As", "Ga", "Ga", "Ga", "Ga", "Ga", "Ga", "As", "As", "As", "As", "As", "As", "Al", "Al", "Al", "Al", "Al", "Al", "As", "As", "As", "As", "As", "As", "Ga", "Ga", "Ga", "Ga", "Ga", "Ga", "As", "As", "As", "As", "As", "As", "Al", "Al", "Al", "Al", "Al", "Al", "As", "As", "As", "As", "As", "As", "Ga", "Ga", "Ga", "Ga", "Ga", "Ga", "As", "As", "As", "As", "As", "As", "Al", "Al", "Al", "Al", "Al", "Al", "As", "As", "As", "As", "As", "As", "Ga", "Ga", "Ga", "Ga", "Ga", "Ga", "As", "As", "As", "As", "As", "As", "Y", "Y", "Y", "Y", "Y", "Y", "Si", "Si", "Si", "Si", "Si", "Si", "Si", "Si", "Si", "Si", "Y", "Y", "Y", "Y", "Y", "Y", "Si", "Si", "Si", "Si", "Si", "Si", "Si", "Si", "Si", "Si", "Y", "Y", "Y", "Y", "Y", "Y", "Si", "Si", "Si", "Si", "Si", "Si", "Si", "Si", "Si", "Si", "Y", "Y", "Y", "Y", "Y", "Y"], "cartesian_positions_angstrom": [[6.023, 6.065, -16.603], [2.008, 5.996, -14.892], [2.008, 1.986, -14.794], [6.023, 1.896, -14.76], [6.023, 9.936, -14.767], [2.008, 10.274, -14.722], [6.023, 7.396, -14.28], [6.023, 4.223, -13.971], [2.008, 8.054, -13.832], [0.026, 6.046, -12.731], [3.99, 6.046, -12.731], [4.027, 2.074, -12.685], [-0.011, 2.074, -12.685], [8.015, 9.951, -12.664], [4.03, 9.952, -12.664], [6.022, 0.004, -11.55], [2.008, 12.062, -11.56], [2.008, 3.988, -11.511], [6.022, 8.067, -11.427], [6.023, 3.976, -11.376], [2.008, 8.049, -11.313], [2.008, 1.987, -9.958], [6.022, 10.119, -9.919], [6.022, 1.886, -9.917], [2.008, 10.195, -9.924], [6.022, 6.062, -9.944], [2.008, 5.901, -9.925], [4.008, 1.996, -8.522], [0.007, 1.996, -8.522], [0.004, 10.063, -8.514], [4.012, 10.063, -8.514], [4.018, 6.016, -8.526], [-0.003, 6.016, -8.526], [4.008, 8.035, -7.111], [0.007, 8.035, -7.111], [4.024, 4.007, -7.101], [8.02, 4.007, -7.101], [0.005, 0.01, -7.077], [4.01, 0.01, -7.077], [6.022, 0.002, -5.666], [6.022, 4.012, -5.671], [6.022, 8.03, -5.688], [2.007, 0.001, -5.658], [2.007, 4.014, -5.683], [2.007, 8.031, -5.679], [6.022, 10.037, -4.256], [6.022, 2.007, -4.256], [6.022, 6.022, -4.256], [2.007, 10.037, -4.256], [2.007, 2.007, -4.256], [2.007, 6.022, -4.256], [0.0, 10.037, -2.844], [0.0, 2.007, -2.844], [0.0, 6.022, -2.844], [4.015, 10.037, -2.844], [4.015, 2.007, -2.844], [4.015, 6.022, -2.844], [0.0, 0.0, -1.422], [8.029, 4.015, -1.422], [8.029, 8.029, -1.422], [4.015, 12.044, -1.422], [4.015, 4.015, -1.422], [4.015, 8.029, -1.422], [6.022, 0.0, 0.0], [6.022, 4.015, 0.0], [6.022, 8.029, 0.0], [2.007, 0.0, 0.0], [2.007, 4.015, 0.0], [2.007, 8.029, 0.0], [6.022, 10.037, 1.411], [6.022, 2.007, 1.411], [6.022, 6.022, 1.411], [2.007, 10.037, 1.411], [2.007, 2.007, 1.411], [2.007, 6.022, 1.411], [0.0, 10.037, 2.822], [0.0, 2.007, 2.822], [0.0, 6.022, 2.822], [4.015, 10.037, 2.822], [4.015, 2.007, 2.822], [4.015, 6.022, 2.822], [0.0, 0.0, 4.245], [8.029, 4.015, 4.245], [8.029, 8.029, 4.245], [4.015, 12.044, 4.245], [4.015, 4.015, 4.245], [4.015, 8.029, 4.245], [6.022, -0.003, 5.657], [6.022, 4.007, 5.678], [6.022, 8.038, 5.674], [2.007, -0.024, 5.666], [2.007, 4.027, 5.675], [2.007, 8.022, 5.661], [6.022, 6.026, 7.085], [2.007, 1.994, 7.053], [2.007, 6.041, 7.106], [6.022, 1.983, 7.089], [2.007, 10.009, 7.091], [6.022, 10.054, 7.093], [8.046, 1.964, 8.479], [4.026, 6.05, 8.511], [8.018, 6.05, 8.511], [3.998, 1.964, 8.479], [4.014, 10.03, 8.515], [8.029, 10.03, 8.515], [8.034, 3.993, 9.857], [4.01, 3.993, 9.857], [0.127, -0.011, 9.952], [4.128, 8.043, 9.973], [7.914, 8.043, 9.974], [3.885, -0.011, 9.952], [6.022, 4.029, 11.398], [2.006, 8.05, 11.429], [2.007, 4.047, 11.403], [6.021, 0.036, 11.388], [6.02, 8.019, 11.624], [2.006, 0.049, 11.618], [8.037, 10.05, 12.784], [4.001, 10.05, 12.784], [3.962, 5.998, 12.872], [4.033, 2.118, 12.796], [8.075, 5.999, 12.872], [8.005, 2.118, 12.796], [2.003, 4.09, 13.999], [6.018, 4.097, 13.9], [6.018, 12.065, 13.84], [2.003, 7.976, 13.928], [6.018, 9.888, 14.914], [2.004, 10.205, 14.932], [6.018, 6.214, 14.954], [2.003, 1.904, 14.944], [6.018, 2.056, 15.052], [2.003, 6.045, 15.364], [4.03, 4.026, 16.119], [8.006, 4.026, 16.119], [4.024, 8.057, 16.145], [8.012, 8.057, 16.145], [4.041, 0.039, 16.157], [7.995, 0.039, 16.157], [6.018, 10.044, 17.263], [2.003, 9.983, 17.283], [6.018, 2.243, 17.428], [2.003, 2.099, 17.278], [6.018, 5.875, 17.336], [2.003, 4.303, 18.246], [6.018, 12.119, 18.375], [2.003, 12.074, 18.364], [6.018, 7.994, 18.389], [2.003, 7.801, 18.273], [4.038, 10.046, 19.509], [7.998, 10.046, 19.509], [3.975, 2.015, 19.532], [8.061, 2.015, 19.532], [4.021, 6.075, 19.554], [8.014, 6.075, 19.554], [6.018, 4.01, 20.456], [2.003, 4.051, 20.599], [6.018, 8.152, 20.729], [2.003, 8.187, 20.661], [6.018, 11.994, 20.714], [2.003, 11.922, 20.69], [6.018, 6.033, 21.779], [2.003, 6.089, 21.794], [6.018, 2.059, 21.778], [2.003, 2.048, 21.811], [4.024, 4.047, 22.831], [8.012, 4.046, 22.831], [3.99, 8.035, 22.875], [8.046, 8.035, 22.875], [3.938, 0.084, 22.866], [8.098, 0.084, 22.866]]}}], "notes_on_the_results": {"notes": ["in cells 1 and 2 the two interfaces together are rich in the semiconductor's anions, as the search could choose among a face's endings and add atoms; a real contact with fewer to draw on could have another barrier", "at electron barriers under 0.18 eV the Fermi level is inside r²SCAN's own conduction band, whose electrons may hold the barrier up", "at hole barriers under 0.09 eV the Fermi level is inside r²SCAN's own valence band, whose holes may hold the barrier up", "a negative interface energy may mean that the two crystals gain by reacting, or may come from where a free chemical potential was put in its range. The barrier is that of the arrangements found, and another search could give a different one", "the search could add or remove atoms at the chemical potentials given, as if from a reservoir, and the interface energy includes what that gained; had the two crystals been their only source, with pure elements left over or the alloy's proportions shifted, the same cells would give 0.47 J/m², or less if those elements reacted in turn", "along (001) this ordered alloy is a stack of pure planes, and the search tried only three of each face's four endings, so which parent compound's layer meets the contact, and a surplus of up to a plane, may come from that limit or from only a slight preference"]}, "run_times": ["structure search with the learned potential PET-MAD, 3 runs (106 to 171 atoms): 345 to 837 s each on 16 vCPUs (AMD EPYC, Intel Xeon).", "r²SCAN relaxation in our DFT code, 2 runs (171 atoms): 150 to 530 s each on 16 vCPUs (AMD EPYC).", "r²SCAN single point in our DFT code (171 atoms): 1,048 s on 16 vCPUs (AMD EPYC).", "r²SCAN single point in our DFT code (171 atoms): 155 s on 16 vCPUs (AMD EPYC)."]}